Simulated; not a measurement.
{"formula": "C24H20BCs", "space_group": "I-42m", "property": "orbital make-up of the electronic states", "method": {"name": "r²SCAN+rVV10, with Löwdin's projections of the states", "program": "our DFT code", "known_error": "In our tests on 61 crystals, our DFT code and VASP agreed within 0.05 eV on a centre and 1 point on a share nine times in ten, but another choice of orbitals often changes a share by 10 to 60% of itself, and typically moves a centre by 0.1 eV, or by 0.3 for an early metal's d and 0.7 for a metal's p."}, "notes": ["Our DFT code projects the states on free atoms' orbitals, made orthogonal by Löwdin's method, and our own script averages over energy, so counts and shares are approximate.", "A shell's centre is the mean energy of the middle 80% of its filled states, over all its element's atoms, and its marks are the means around their 10% and 90% points. Its count includes its share of the bonds, so a formally empty shell has one too.", "Energies are from the valence-band top, and states are counted down to −12 eV, or −17 for Cs 5p, B 2p and C 2p. A shell may have gaps between its marks, so its centre is a mean and needn't be a level. Weight in a distant band can pull a mark far out, and the centre too.", "The shares of the highest filled and the lowest empty state are means over any states that are degenerate with them. Those within 0.3 eV can differ, since a flatter band nearby can outweigh that state.", "The rest of the states lies in shells that aren't named, such as most elements' outer s, or in no orbital, as between the atoms. Most metals' empty p shells aren't projected on, so their neighbours' counts and shares take in part of that weight.", "The empty d shell of Cs isn't projected on, so the other atoms' shares take in part of that weight.", "These states are calculated without spin–orbit coupling, which would split Cs 5p.", "The remaining notes are on the crystal's structure and ground state.", "The gap in r²SCAN+rVV10 is typically 20 to 30% too narrow, by our tests."], "structure": {"cell": {"a": 11.036, "c": 8.295}, "sites": [["Cs", "2a", 0, 0, 0], ["B", "2b", 0, 0, 0.5], ["C", "8i", 0.0829, 0.0829, 0.3785], ["C", "8i", 0.2116, 0.2116, 0.1347], ["C", "16j", 0.0408, 0.1933, 0.3154], ["C", "16j", 0.1032, 0.2568, 0.1963], ["H", "8i", 0.2408, 0.2408, 0.5393], ["H", "16j", 0.0447, 0.2295, 0.6418], ["H", "16j", 0.0662, 0.341, 0.1496]], "relaxed_in": "r²SCAN+rVV10", "starting_structure": "a measured one from the Crystallography Open Database"}, "values": {"filled_shells": {"Cs 5p": {"electrons_per_atom": 6.0, "centre_eV": -6.81, "lower_mark_eV": -6.9, "upper_mark_eV": -5.3}, "B 2p": {"electrons_per_atom": 2.3, "centre_eV": -3.19, "lower_mark_eV": -11.8, "upper_mark_eV": -0.5}, "C 2p": {"electrons_per_atom": 3.2, "centre_eV": -4.43, "lower_mark_eV": -10.8, "upper_mark_eV": -0.6}, "H 1s": {"electrons_per_atom": 0.7, "centre_eV": -5.28, "lower_mark_eV": -9.3, "upper_mark_eV": -2.4}}, "shares_within_0.3_eV_of_the_valence_band_top_percent": {"C 2p": 90, "B 2p": 4, "H 1s": 2, "the rest": 3}, "shares_within_0.3_eV_of_the_conduction_band_bottom_percent": {"C 2p": 86, "H 1s": 1, "the rest": 12}, "shares_of_the_highest_filled_state_percent": {"C 2p": 91, "B 2p": 4, "H 1s": 2, "the rest": 3}, "shares_of_the_lowest_empty_state_percent": {"C 2p": 82, "H 1s": 3, "the rest": 14}}, "ground_state": {"method": "r²SCAN+rVV10", "program": "our DFT code", "energy_above_hull_meV_per_atom": 133, "magnetic_order": "none"}, "notes_on_the_results": {"notes": ["The highest energy at which Cs 5p holds most of the states is −6.77 eV, and the next band begins 0.30 eV above that.", "The remaining notes are on the crystal's structure and ground state.", "Its volume ends 6% smaller than in the measured structure from which it began. The calculation leaves out thermal and zero-point expansion."]}, "run_times": {"this_property": ["Our DFT code, r²SCAN+rVV10 single point with density of states (46 atoms, 4×4×4 k-mesh, 9×9×9 k-mesh for the density of states): 73 s on 16 vCPUs (AMD EPYC)."]}}